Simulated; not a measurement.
{"formula": "Li2HgGeO4", "space_group": "I-42m", "property": "Bader charges", "method": {"name": "r²SCAN, with Bader's analysis of the density", "program": "our DFT code", "known_error": "In our tests on over 100 crystals, our DFT code's and VASP's mean charges of an element differed by 0.01 e in the median, and by about 0.3 e at most, in perchlorates, where our DFT code's match a calculation with all the electrons."}, "notes": ["A Bader charge is not an oxidation state: in a salt it's usually smaller, and in an alloy it also counts how the atoms share the space.", "Our own script averages the atoms' charges, and gives any maximum of the density on a bond between two like atoms of a non-metal or metalloid to those atoms.", "The values leave out spin–orbit coupling.", "The remaining notes are on the crystal's structure and ground state.", "The gap in r²SCAN is typically 20 to 30% too narrow, by our tests."], "structure": {"cell": {"a": 4.802, "c": 8.149}, "sites": [["Li", "4d", 0, 0.5, 0.25], ["Hg", "2a", 0, 0, 0], ["Ge", "2b", 0, 0, 0.5], ["O", "8i", 0.2069, 0.2069, 0.3692]], "relaxed_in": "r²SCAN", "starting_structure": "a calculated one, made by putting other elements into a structure from the Materials Project or the Crystallography Open Database and relaxing it with the learned potential PET-OMat"}, "values": {"mean_charges_e": {"Li": 0.9, "Hg": 0.99, "Ge": 2.41, "O": -1.3}, "mean_basin_volumes_Å3": {"Li": 3.0, "Hg": 20.3, "Ge": 7.9, "O": 14.9}}, "ground_state": {"method": "r²SCAN", "program": "our DFT code", "energy_above_hull_meV_per_atom": 20, "magnetic_order": "none"}, "run_times": {"this_property": ["Our DFT code, r²SCAN single point with Bader charges (8 atoms, 432 k-points): 10 s on 4 vCPUs (Intel Xeon)."]}}